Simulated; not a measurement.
{"formula": "Pd8SnTe2", "space_group": "Cm", "property": "orbital make-up of the electronic states", "method": {"name": "r²SCAN, with Löwdin's projections of the states", "program": "our DFT code", "known_error": "In our tests on 61 crystals, our DFT code and VASP agreed within 0.05 eV on a centre and 1 point on a share nine times in ten, but another choice of orbitals often changes a share by 10 to 60% of itself, and typically moves a centre by 0.1 eV, or by 0.3 for an early metal's d and 0.7 for a metal's p."}, "notes": ["Our DFT code projects the states on free atoms' orbitals, made orthogonal by Löwdin's method, and our own script averages over energy, so counts and shares are approximate.", "A shell's centre is the mean energy of the middle 80% of its filled states, over all its element's atoms, and its marks are the means around their 10% and 90% points. Its count includes its share of the bonds, so a formally empty shell has one too.", "Energies are from the Fermi level, and states are counted down to −12 eV, or −17 for Sn 5s, Sn 5p, Te 5s and Te 5p. A shell may have gaps between its marks, so its centre is a mean and needn't be a level. Weight in a distant band can pull a mark far out, and the centre too.", "Densities of states are of both spins, and are converged to about 5%, except beside narrow peaks and in dips. Those at the Fermi level are averaged over about 0.1 eV, so beside a steep edge they take in its tail.", "The rest of the states lies in shells that aren't named, such as most elements' outer s, or in no orbital, as between the atoms. Most metals' empty p shells aren't projected on, so their neighbours' counts and shares take in part of that weight.", "These states are calculated without spin–orbit coupling, which would split Sn 5p and Te 5p."], "structure": {"cell": {"a": 7.67, "b": 12.926, "c": 4.514, "beta": 121.94}, "sites": [["Pd", "2a", 0, 0, 0], ["Pd", "2a", 0.2958, 0, 0.7547], ["Pd", "4b", 0.1488, 0.3812, 0.0313], ["Pd", "4b", 0.3414, 0.1594, 0.2234], ["Pd", "4b", 0.3641, 0.2967, 0.7376], ["Sn", "2a", 0.6046, 0, 0.4933], ["Te", "4b", 0.0646, 0.1603, 0.43]], "relaxed_in": "r²SCAN", "starting_structure": "a calculated one from the Alexandria database"}, "values": {"filled_shells": {"Pd 4d": {"electrons_per_atom": 9.4, "centre_eV": -2.89, "lower_mark_eV": -4.9, "upper_mark_eV": -1.3}, "Sn 5s": {"electrons_per_atom": 1.4, "centre_eV": -8.16, "lower_mark_eV": -9.1, "upper_mark_eV": -2.2}, "Sn 5p": {"electrons_per_atom": 2.5, "centre_eV": -3.83, "lower_mark_eV": -5.6, "upper_mark_eV": -0.8}, "Te 5s": {"electrons_per_atom": 1.7, "centre_eV": -12.89, "lower_mark_eV": -13.5, "upper_mark_eV": -5.7}, "Te 5p": {"electrons_per_atom": 4.0, "centre_eV": -5.16, "lower_mark_eV": -6.8, "upper_mark_eV": -0.9}}, "states_at_the_fermi_level_per_eV_per_atom": 0.35, "mean_states_per_eV_per_atom_in_ranges_from_the_fermi_level": {"−1.5 to 0 eV": 0.75, "−0.3 to 0 eV": 0.35, "0 to 0.3 eV": 0.4, "0 to 1.5 eV": 0.35}, "shares_at_the_fermi_level_percent": {"Pd 4d": 53, "Te 5p": 23, "Sn 5p": 8, "Te 5s": 3, "Sn 5s": 2, "the rest": 11}, "states_at_the_fermi_level_per_eV_per_atom_of_its_element": {"Pd 4d": 0.25, "Sn 5s": 0.07, "Sn 5p": 0.31, "Te 5s": 0.057, "Te 5p": 0.44}}, "ground_state": {"method": "r²SCAN", "program": "our DFT code", "energy_above_hull_meV_per_atom": 32, "magnetic_order": "none"}, "notes_on_the_results": {"notes": ["Within 1.5 eV of the Fermi level the density of states, per eV and atom and averaged over about 0.1 eV, is highest (1.61) at the lower end of that range. Within 1.5 eV of the Fermi level it is lowest (0.30) at +0.70 eV.", "The remaining notes are on the crystal's structure and ground state.", "Another structure of this formula, one from Alexandria in space group C2/m, lies 17 meV per atom below the crystal."]}, "run_times": {"this_property": ["Our DFT code, r²SCAN single point with density of states (11 atoms, 8×8×8 k-mesh, 16×16×16 k-mesh for the density of states): 6.7 min on 16 vCPUs (Intel Xeon)."]}}